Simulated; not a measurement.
{"formula": "SrRhC2", "space_group": "P4_1", "property": "orbital make-up of the electronic states", "method": {"name": "r²SCAN, with Löwdin's projections of the states", "program": "our DFT code", "known_error": "In our tests on 61 crystals, our DFT code and VASP agreed within 0.05 eV on a centre and 1 point on a share nine times in ten, but another choice of orbitals often changes a share by 10 to 60% of itself, and typically moves a centre by 0.1 eV, or by 0.3 for an early metal's d and 0.7 for a metal's p."}, "notes": ["Our DFT code projects the states on free atoms' orbitals, made orthogonal by Löwdin's method, and our own script averages over energy, so counts and shares are approximate.", "A shell's centre is the mean energy of the middle 80% of its filled states, over all its element's atoms, and its marks are the means around their 10% and 90% points. Its count includes its share of the bonds, so a formally empty shell has one too.", "Energies are from the Fermi level, and states are counted down to −12 eV, or −17 for C 2p. A shell may have gaps between its marks, so its centre is a mean and needn't be a level. Weight in a distant band can pull a mark far out, and the centre too.", "Densities of states are of both spins, and are converged to about 5%, except beside narrow peaks and in dips. Those at the Fermi level are averaged over about 0.1 eV, so beside a steep edge they take in its tail.", "The rest of the states lies in shells that aren't named, such as most elements' outer s, or in no orbital, as between the atoms. Most metals' empty p shells aren't projected on, so their neighbours' counts and shares take in part of that weight.", "The empty d shell of Sr is projected on for the shares, and not for the counts.", "The d shell of Sr is wide enough to take in part of the neighbours' states, so its weight at the Fermi level can be too high."], "structure": {"cell": {"a": 4.081, "c": 14.785}, "sites": [["Sr", "4a", 0.1463, 0.1494, 0], ["Rh", "4a", 0.3506, 0.3579, 0.5955], ["C", "4a", 0.133, 0.647, 0.1368], ["C", "4a", 0.325, 0.6628, 0.2098]], "relaxed_in": "r²SCAN", "starting_structure": "a calculated one from the Alexandria database"}, "values": {"filled_shells": {"Rh 4d": {"electrons_per_atom": 8.2, "centre_eV": -2.39, "lower_mark_eV": -5.8, "upper_mark_eV": -0.7}, "C 2p": {"electrons_per_atom": 3.3, "centre_eV": -4.66, "lower_mark_eV": -9.3, "upper_mark_eV": -1.2}}, "states_at_the_fermi_level_per_eV_per_atom": 0.32, "mean_states_per_eV_per_atom_in_ranges_from_the_fermi_level": {"−1.5 to 0 eV": 0.6, "−0.3 to 0 eV": 0.39, "0 to 0.3 eV": 0.33, "0 to 1.5 eV": 0.19}, "shares_at_the_fermi_level_percent": {"Rh 4d": 50, "C 2p": 32, "Sr 4d": 10, "the rest": 8}, "states_at_the_fermi_level_per_eV_per_atom_of_its_element": {"Sr 4d": 0.13, "Rh 4d": 0.64, "C 2p": 0.2}}, "ground_state": {"method": "r²SCAN", "program": "our DFT code", "energy_above_hull_meV_per_atom": 53, "magnetic_order": "none"}, "notes_on_the_results": {"notes": ["Within 1.5 eV of the Fermi level the density of states, per eV and atom and averaged over about 0.1 eV, is highest (0.85) at −1.20 eV. It stays above half of that from −2.98 to −0.68 eV, which reaches beyond those 1.5 eV. Unaveraged, it is under 0.002, as in a gap or a very light band, from about +0.73 to +1.08 eV."]}, "run_times": {"this_property": ["Our DFT code, r²SCAN single point with density of states, 2 runs (16 atoms, 243 k-points, 1,280-point k-mesh for the density of states): 88 to 90 s each on 16 vCPUs (Intel Xeon).", "Of these, the runs added for the analysis of the shells (methods run: r²SCAN) used 24 vCPU-minutes.", "Of these, the runs added for the analysis of the Fermi level (methods run: r²SCAN) used 23 vCPU-minutes.", "A calculation may also rest on runs that weren't added for it."]}}